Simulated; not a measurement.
{"formula": "Al6C3N2", "space_group": "R-3m", "property": "plasma frequency and Fermi velocity", "method": {"name": "r²SCAN", "program": "The DFT code and BoltzTraP2 26.3.1", "known_error": "In our tests on 28 metals, its plasma frequencies missed the measured ones by 13% in the median and were mostly too high, most of all in the magnets Fe and FeSn, at 1.7 and 2.6 times the measured."}, "notes": ["BoltzTraP2 interpolated the bands from 515 irreducible k-points. The sums over the Fermi surface are at 300 K, without spin–orbit coupling. The plasma frequency is Drude's, unscreened. All electrons are taken to have one mean free path λ, which isn't calculated. Correlations that make electrons heavier are left out."], "caution": "Some of these results are doubtful; see the notes after them.", "values": {"plasma_frequency_eV": 0.51, "rms_fermi_velocity_1e5_m_per_s": 1.57, "resistivity_times_mean_free_path_1e-16_ohm_m2": 367, "lowest_plasma_frequency_eV": 0.03, "highest_plasma_frequency_eV": 0.63, "resistivity_times_mean_free_path_along_best_axis_1e-16_ohm_m2": 245, "resistivity_times_mean_free_path_along_worst_axis_1e-16_ohm_m2": null}, "structure": {"cell": {"a": 3.256, "c": 40.255}, "sites": [["Al", "6c", 0, 0, 0.0873], ["Al", "6c", 0, 0, 0.1893], ["Al", "6c", 0, 0, 0.3087], ["C", "3a", 0, 0, 0], ["C", "6c", 0, 0, 0.1349], ["N", "6c", 0, 0, 0.2637]], "relaxed_in": "r²SCAN", "starting_structure": "a measured one from the Crystallography Open Database"}, "ground_state": {"method": "r²SCAN", "program": "dft", "energy_above_hull_meV_per_atom": 101, "magnetic_order": "none"}, "notes_on_the_results": {"notes": ["The plasma frequency is 0.63 eV in the ab plane and 0.03 along c, with a root mean square of 0.51.", "The resistivity times λ is 245 × 10⁻¹⁶ Ω m² in the ab plane and 89000 along c, with a harmonic mean of 367. A product of over 999 isn't given as a value, since it is only rough, and the k-mesh's noise can make it far too low.", "A plasma frequency under 0.2 eV may be mostly the k-mesh's noise.", "In this method it has few carriers, whose number rests on a slight overlap of the bands, so these figures are only rough.", "The remaining notes are on the crystal's structure and ground state.", "The ground state's bands, in r²SCAN, touch or overlap only slightly, and that functional can close a real gap."]}, "run_times": {"this_property": ["r²SCAN single point with band energies (11 atoms, 361 k-points, bands at 72 k-points): 9 s on 4 vCPUs (AMD EPYC).", "r²SCAN single point with band energies, 4 runs (11 atoms, 361 k-points): from 4 s (bands at 165 k-points) to 8 s (bands at 515 k-points) on 16 vCPUs, summing to 22 s.", "BoltzTraP2, band interpolation and Boltzmann transport, 3 runs (11 atoms, 3 bands): from 2 s (72 irreducible k-points) to 3 s (515 irreducible k-points) on 4 vCPUs (Intel Xeon), summing to 7 s.", "Together these used 6.9 vCPU-minutes."]}}